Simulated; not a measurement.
{"formula": "YMo2SbO9", "space_group": "C2/c", "property": "point defect", "of": {"defect": "O vacancy", "site": ["O", "8f", 0.0806, 0.0147, 0.899]}, "method": {"name": "r²SCAN supercell at one k-point, searched from several starting structures in PBEsol, corrected for its size, and set against HSE06's band edges", "program": "VASP 6.6.1, with our DFT code for the band edges and the permittivity, and pydefect 0.10.1 for the correction", "known_error": "Seven anion vacancies' levels were 0.6 eV from measured ones on average; formation energies were 0.5 eV off for Schottky and Frenkel pairs, nearly all in halides, and a like calculation of neutral oxygen vacancies was 0.8 eV off."}, "notes": ["The remaining notes are on the crystal's structure and ground state.", "In a wide-gap oxide of Ti, V, Nb, Ta, Mo or W, the gap in r²SCAN is typically 0 to 15% below the measured edge of absorption, by our tests."], "caution": "Some of these results are doubtful; see the notes after them.", "values": {"host_band_gap_eV": 4.23, "stable_charges": [2, 1, 0, -1], "transition_levels": [{"charges": "+2/+1", "above_valence_band_eV": 2.31, "below_conduction_band_eV": 1.92}, {"charges": "+1/0", "above_valence_band_eV": 3.53, "below_conduction_band_eV": 0.7}, {"charges": "0/-1", "above_valence_band_eV": 3.7, "below_conduction_band_eV": 0.53}], "formation_energy_with_fermi_level_at_valence_band_top_eV": {"+2": -3.08, "+1": -0.77, "0": 2.76, "-1": 6.46, "-2": 11.63}, "formation_energy_with_fermi_level_in_mid_gap_eV": 1.15, "growth_for_these_energies": {"favours_the_defect": "most", "chemical_potentials_from_elements_at_0_K_eV": {"O": -2.32}, "in_equilibrium_with": ["solid Y₂Mo₃O₁₂ (structure by analogy)", "solid MoO₂ from the Materials Project", "solid Y₃Sb₅O₁₂ from the Materials Project"]}, "opposite_growth": {"chemical_potentials_from_elements_at_0_K_eV": {"O": -1.64}, "in_equilibrium_with": ["solid Y₂Mo₃O₁₂ (structure by analogy)", "solid SbO₂ from the Materials Project", "solid Mo₁₀Sb₂O₃₁ from the Materials Project"], "adds_to_formation_energy_eV": 0.68}, "unpaired_electrons": {"+2": 0, "+1": 1, "0": 0, "-1": 1}, "capture_of_a_carrier": {"charge_before": 1, "captures": "hole", "zero_phonon_line_eV": 2.31, "relaxation_energy_eV": 1.37, "mean_phonon_energy_meV": 57, "huang_rhys_factor": null, "classical_barrier_to_nonradiative_capture_eV": 0.16, "emission_peak_if_radiative_eV": 0.93, "emission_width_at_300_K_eV": 0.74}}, "structure": {"cell": {"a": 12.914, "b": 14.119, "c": 10.712, "beta": 123.86}, "sites": [["Y", "4e", 0, 0.1258, 0.25], ["Y", "4e", 0, 0.6714, 0.25], ["Mo", "8f", 0.1533, 0.1067, 0.0267], ["Mo", "8f", 0.2464, 0.1879, 0.6957], ["Sb", "8f", 0.135, 0.4822, 0.5343], ["O", "8f", 0.0182, 0.4416, 0.6011], ["O", "8f", 0.0806, 0.0147, 0.899], ["O", "8f", 0.0831, 0.2141, 0.9341], ["O", "8f", 0.1176, 0.263, 0.2729], ["O", "8f", 0.1343, 0.0883, 0.176], ["O", "8f", 0.1402, 0.1648, 0.5046], ["O", "8f", 0.1791, 0.269, 0.7549], ["O", "8f", 0.1876, 0.4085, 0.9231], ["O", "8f", 0.2133, 0.4232, 0.2013]], "relaxed_in": "r²SCAN", "starting_structure": "a calculated one from the Materials Project"}, "ground_state": {"method": "r²SCAN", "program": "our DFT code", "energy_above_hull_meV_per_atom": 0, "magnetic_order": "none"}, "notes_on_the_results": {"notes": ["Charges from +2 to −2 were calculated, in a supercell of 52 atoms whose images lie 9.6 Å apart. There, at one mean-value k-point, away from Γ, VASP relaxed eleven defect structures with PBEsol, and then, with r²SCAN, the best at each charge that the defect held. A relaxation stops, often at its first step in the second functional, once it is predicted to gain under 4 meV more in the first or 8 meV in the second, and that gain is counted. One that runs out of steps may have up to 50 meV left. The size correction (after Kumagai and Oba) uses a static permittivity of 9.2 to 13.6 by axis. Of three sites it is on the one that is lowest at a charge of +2, by 0.13 and 0.13 eV in PBEsol. Its other charges were started only there, and on another site its levels may differ. Of the nine sites that O has, only three were calculated.", "Aligned by the mean electrostatic potential, HSE06's valence-band top lies 0.44 eV below r²SCAN's, and its conduction-band bottom 0.36 eV above r²SCAN's, whose gap is 3.43 eV with the supercell's settings. These values leave out spin–orbit coupling, which hardly changes the ground state's gap. Unless it is said below, a deep level stays put while those edges move, so its depth changes by that edge's shift.", "At a charge of +2, its nearest Mo (at first 1.73 Å away) moves about 0.8 Å outwards. At a charge of +1, with one unpaired electron and 80% of the atoms' spin on one Mo, its nearest Mo (at first 1.73 Å away) moves about 0.85 Å outwards. At a charge of 0, its nearest Mo (at first 1.73 Å away) moves about 0.1 Å inwards. At a charge of −1, with one unpaired electron and 84% of the atoms' spin on one Mo, its nearest Mo (at first 1.73 Å away) moves about 0.05 Å inwards.", "At a charge of +1 the defect can capture a hole from the valence-band top, which frees 2.31 eV. The atoms then move, by 6.1 amu^½ Å in mass-weighted distance, and give 1.37 eV to phonons, so the emission peaks at 0.93 eV. Of that relaxation, 0.31 eV is the correction for the cell's size, mostly for the ions' polarisation beyond it. The motion and its forces are only those within the cell. By the forces that set off that motion, the phonons' mean energy is 57 meV, and so the Huang–Rhys factor is 24. That makes the band 0.66 eV wide at half its height in the cold, and 0.74 eV at 300 K. The two states' parabolas cross 0.16 eV up, which is the classical barrier to capture without light. Any error in HSE06's gap passes into these energies. Stiff modes rule the phonons' mean energy, and far softer ones the atoms' motion, so that Huang–Rhys factor can't be trusted. The hole is taken from its band's edge, though by this method it first traps itself in this crystal, by 0.73 eV, which would lower the zero-phonon line by as much. In our tests in GaN, this method's emission peaks were 0.15 to 0.9 eV too low.", "O₂ is taken as no richer than at 1000 K and 1 bar, and all else is at 0 K. With the Fermi level less than 1.54 eV above the valence-band top its energy is below zero, so it would form until it had pushed the Fermi level back.", "At a charge of −2, where it isn't stable, the last carriers may be the band's own, which only so small a cell holds near the defect. By this method, the last electron at a charge of −1 is bound hardly more deeply, if at all, than one that traps itself in the perfect crystal, which gains 0.73 eV with its self-interaction avoided. So it may belong or pass to the host, and that charge may not be stable. The charge 0 is stable by only 0.09 eV, which is within this method's error, so it may not be stable at all. In such a compound of Mo, HSE06's gap may be too wide as well as too narrow, and the levels' depths err with it. The edges' error also passes into the formation energies of charged states, and of those with a shallow or localised carrier."]}, "run_times": {"this_property": ["Our DFT code, r²SCAN single point (52 atoms, 18 k-points): 14 s on 16 vCPUs (AMD EPYC).", "Our DFT code, HSE06 single point with band energies (52 atoms, 8 k-points, bands at 2 k-points): 4.5 min on 32 vCPUs (AMD EPYC).", "Our DFT code, r²SCAN single point with band energies (52 atoms, 3×3×3 k-mesh, bands at 4 k-points): 19 s on 16 vCPUs (AMD EPYC).", "Our DFT code, r²SCAN DFPT Γ-point phonons, permittivity and Born charges with their ground state (52 atoms, 18 k-points, further k-points of its own for the field's response): 5.3 min on 16 vCPUs (AMD EPYC).", "pydefect, finite-size charge corrections, 16 runs: 2 to 3 s each on 4 vCPUs (AMD EPYC), summing to 41 s.", "Its runs, timed or not, include those on the perfect crystal, and any on an element, but not those behind its hull of competing phases."]}}